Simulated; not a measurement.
{"formula": "RuI2Br", "space_group": "Ama2", "property": "Mössbauer parameters", "of": {"nucleus": "99Ru"}, "method": {"name": "r²SCAN+rVV10", "program": "dft", "known_error": "In our tests its isomer shifts missed 11 measured ones by 0.06 mm/s on average, of a range of 1.9."}, "notes": ["The parameters are for atoms at rest. Velocities are for the γ ray of 89.4 keV. The coupling is eQVzz, for the excited level's tabulated quadrupole moment Q of +231 mb (Stone, IAEA, INDC(NDS)-0833, 2021).", "The hyperfine field rests on the calculated magnetic order, leaves out its orbital and dipolar parts, which can be as large, and isn't given as a value. In our tests on two oxides, with parallel spins, it was 0.9 and 2.9 times the measured one.", "The isomer shift is against Ru metal, from the density at the nucleus by a straight line that is fitted to the measured shifts of 11 sites. Four of those are complex ions, which we calculated in salts of our own choice. We haven't compared this nucleus's calculated couplings with measured ones.", "Spin–orbit coupling is left out, which can move the gradients at and beside I. In our tests it moved some heavy elements' by next to nothing, and Bi's in Bi₂Se₃ by over half.", "The gradients are those of the magnetic state, whose order, uneven filling of the orbitals or slight distortion can give a site a gradient or an asymmetry that the structure's symmetry forbids.", "The gradient at Ru depends on how its open d shell is filled, which spin–orbit coupling, left out here, can change. In our tests on four salts of Fe with nearly degenerate d orbitals, the splittings were mostly 1.6 to 3 times too large.", "The remaining notes are on the crystal's structure and ground state.", "Without a U, r²SCAN+rVV10 can turn an insulating oxide or halide with moments into a metal.", "The magnetic orders were compared without spin–orbit coupling, which is strong on Ru, and can change which is lowest.", "r²SCAN+rVV10 can give a metal moments that are too large, or that the real one lacks, and can choose the wrong order."], "caution": "The crystal's structure or ground state is in some doubt; see the notes after the results.", "structure": {"cell": {"a": 6.306, "b": 6.782, "c": 11.607}, "sites": [["Ru", "4a", 0, 0, 0], ["I", "4b", 0.25, 0.157, 0.1582], ["I", "4b", 0.25, 0.1804, 0.4973], ["Br", "4b", 0.25, 0.1431, 0.849]], "relaxed_in": "r²SCAN+rVV10", "starting_structure": "a calculated one from the Open Quantum Materials Database"}, "values": {"sites": {"Ru": {"isomer_shift_mm_per_s": -0.74, "quadrupole_coupling_mm_per_s": 0.25, "Vzz_1e21_V_per_m2": 3.24, "asymmetry": 0.58, "Vzz_axis": "at 60° to its shortest bond (to Br)", "contact_hyperfine_field_T": null}}}, "ground_state": {"method": "r²SCAN+rVV10", "program": "dft", "energy_above_hull_meV_per_atom": 11, "magnetic_order": "ferromagnetic"}, "notes_on_the_results": {"notes": ["At Ru the calculation gives a contact hyperfine field of −14.6 T, counted as positive along the crystal's net spin moment.", "By Löwdin's projections, Ru's d orbitals hold 7.19 electrons, and dxy + dx²−y² − (dxz + dyz)/2 − dz² is +0.11, with z along the axis of Vzz. These counts move charge from anions to cations, so they compare only between sites with like neighbours, and to about 0.03 electron. A positive imbalance makes Vzz more positive, but uneven p orbitals, which aren't counted, often outweigh it.", "The remaining notes are on the crystal's structure and ground state.", "A distortion to a lower symmetry shifts atoms by up to 0.06 Å, which is averaged out in the structure that is given."]}, "run_times": {"this_property": ["r²SCAN+rVV10 single point with electric field gradients, 2 runs (16 atoms, spin-polarised): 5.1 min (440 k-points) and 8.7 min (180 k-points) on 16 vCPUs (Intel Xeon).", "r²SCAN+rVV10 single point (16 atoms, 180 k-points, spin-polarised): 5.5 min on 16 vCPUs (Intel Xeon).", "Together these used 5.1 vCPU-hours."]}}